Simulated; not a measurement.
{"formula": "ZrZn2Ge2", "space_group": "Cmcm", "property": "electric field gradients and quadrupole couplings", "method": {"name": "r²SCAN", "program": "dft", "known_error": "In our tests on 74 crystals, 83 quadrupole couplings of various elements lay typically 10% from the measured ones, and within 25% four times in five, though small ones can be far off."}, "notes": ["The gradients are for atoms at rest. Vzz is the tensor's principal value of largest size. A coupling is the size of eQVzz/h, for the isotope's tabulated quadrupole moment Q (Stone, IAEA, INDC(NDS)-0833, 2021). A site's number counts its element's sites in the structure's order."], "caution": "Some of these results are doubtful; see the notes after them.", "values": {"sites": {"Zr": {"Vzz_1e21_V_per_m2": 0.84, "asymmetry": 0.14, "isotope": "91Zr", "quadrupole_coupling_size_MHz": 3.57, "highest_NQR_line_MHz": 1.07}, "Zn1": {"Vzz_1e21_V_per_m2": 0.69, "asymmetry": 0.78, "Vzz_axis": "along a", "isotope": "67Zn", "quadrupole_coupling_size_MHz": 2.02, "highest_NQR_line_MHz": 0.554}, "Zn2": {"Vzz_1e21_V_per_m2": 0.87, "asymmetry": 0.05, "Vzz_axis": "along c", "isotope": "67Zn", "quadrupole_coupling_size_MHz": 2.57, "highest_NQR_line_MHz": 0.771}, "Ge1": {"Vzz_1e21_V_per_m2": 12.7, "asymmetry": 0.01, "isotope": "73Ge", "quadrupole_coupling_size_MHz": 60.2, "highest_NQR_line_MHz": 10.0}, "Ge2": {"Vzz_1e21_V_per_m2": -12.7, "asymmetry": 0.03, "isotope": "73Ge", "quadrupole_coupling_size_MHz": 60.1, "highest_NQR_line_MHz": 10.0}}}, "structure": {"cell": {"a": 3.806, "b": 22.854, "c": 3.809}, "sites": [["Zr", "4c", 0, 0.1548, 0.25], ["Zn", "4c", 0, 0.5426, 0.25], ["Zn", "4c", 0, 0.9585, 0.25], ["Ge", "4c", 0, 0.3782, 0.25], ["Ge", "4c", 0, 0.7499, 0.25]], "relaxed_in": "r²SCAN", "starting_structure": "a calculated one from the Alexandria database"}, "ground_state": {"method": "r²SCAN", "program": "dft", "energy_above_hull_meV_per_atom": 28, "magnetic_order": "none"}, "notes_on_the_results": {"notes": ["At Zr, Ge1 and Ge2, a coarser mesh of k-points may change the gradient by up to a quarter, or by 0.04 × 10²¹ V/m² where it is small."]}, "run_times": {"this_property": ["r²SCAN single point with electric field gradients, 2 runs (10 atoms): 17 s (1,512 k-points) and 31 s (2,700 k-points) on 16 vCPUs (AMD EPYC)."]}}